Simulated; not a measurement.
{"formula": "Ba3Ta2S8", "space_group": "R-3m", "property": "lattice thermal conductivity", "of": {"temperature_K": 300}, "method": {"name": "harmonic phonons by finite displacements in r²SCAN+rVV10", "program": "Our DFT code for the forces and phonopy 4.13 for the interpolation, with our own scripts for the force constants and sums", "known_error": "In our tests of r²SCAN, 11 of 136 crystals with a measured structure had an imaginary mode, and in 7 crystals whose lowest mode was at 20i to 73i cm⁻¹, VASP's lay within 9 cm⁻¹ of it."}, "notes": ["Wavevectors q are in the reciprocal axes of the conventional cell.", "The values leave out spin–orbit coupling.", "The remaining notes are on the crystal's structure and ground state.", "The gap in r²SCAN+rVV10 is typically 20 to 30% too narrow, by our tests."], "caution": "Some of these results are doubtful; see the notes after them.", "structure": {"cell": {"a": 6.885, "c": 26.408}, "sites": [["Ba", "3a", 0, 0, 0], ["Ba", "6c", 0, 0, 0.2064], ["Ta", "6c", 0, 0, 0.4065], ["S", "6c", 0, 0, 0.321], ["S", "18h", 0.1572, 0.8428, 0.1043]], "relaxed_in": "r²SCAN+rVV10", "starting_structure": "a calculated one from the Alexandria database"}, "values": {"conductivity_W_per_m_K": null}, "ground_state": {"method": "r²SCAN+rVV10", "program": "our DFT code", "energy_above_hull_meV_per_atom": 29, "magnetic_order": "none"}, "notes_on_the_results": {"notes": ["No conductivity was calculated, since the Boltzmann equation needs every phonon to be real.", "There are imaginary modes at 4 of the 4 wavevectors that were calculated. The lowest calculated mode is 46i cm⁻¹ at q = (0, 0, 3/2). It has 52% of its kinetic energy on S and 46% on Ba, and moves the atoms mostly perpendicular to c. S moves furthest. So the crystal would distort at 0 K, unless zero-point motion prevents it. Heat can make such a structure stable, which harmonic phonons can't show.", "The remaining notes are on the crystal's structure and ground state.", "The crystal lies 29 meV per atom above another structure of this formula, a measured one (COD 1530515) in space group P2/m."]}, "run_times": {"this_property": ["Our DFT code, r²SCAN+rVV10 single point (13 atoms, 4×4×4 k-mesh): 18 s on 4 vCPUs (Intel Xeon).", "Our DFT code, r²SCAN+rVV10 single point, 44 runs: from 10 s (13 atoms, 4×4×4 k-mesh) to 47 s (26 atoms, 32 k-points) on 16 vCPUs (Intel Xeon), summing to 19 min.", "Our DFT code, r²SCAN DFPT permittivity and Born charges with their ground state (13 atoms, 49 k-points, further k-points of its own for the field's response): 31 s on 16 vCPUs (Intel Xeon).", "phonopy, phonon spectrum and thermal properties from given force constants (13 atoms): 3 s on 4 vCPUs (AMD EPYC).", "phonopy, phonon density of states from given force constants (13 atoms): 2 s on 4 vCPUs (AMD EPYC).", "Together these used 5.3 vCPU-hours."]}}